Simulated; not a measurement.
{"formula": "TlPbFe2I8", "space_group": "P1", "property": "relaxed structure and formation energy", "method": {"name": "r²SCAN+U+rVV10 (U = 2.5 eV on Fe)", "program": "dft", "known_error": "On oxides and halides with a U in our tests, it missed measured formation enthalpies by 0.03 eV per atom and volumes by 2% on average. Its competing phases and elements may have used any of our builds. Put on one zero, their energies agreed within 0.13 meV per atom in nine of ten, but about one magnetic run in fifty ended in another state."}, "notes": ["A learned potential took the relaxation's first steps, and DFT finished it. No distortion of lower symmetry was looked for, except any that an order of spins or orbitals brings, so the crystal may be unstable against one.", "The values with spin–orbit coupling rest on a further run, with no atom moved and the spins started along c. All the others leave it out. In our tests on four compounds of Pb, formation energies lay 0.12 eV per atom below measured enthalpies on average without the coupling, and 0.03 below with it.", "The hull is built from a list of measured and predicted phases of these elements, in the same method. Most of those were relaxed by a learned potential and then loosely by DFT, which in a few left the potential's cell as it was.", "The energies of the metals with a U, and of O₂, F₂ and Cl₂, each have a shift that is fitted to measured formation enthalpies.", "A label such as Fe1 counts that element's sites, in the structure's order.", "The formation energy is relative to hcp Tl, fcc Pb, Fe's fitted energy and solid I₂.", "Our list of phases has no other structure of this formula, so none was compared.", "Its gap is called direct or indirect in the zone of the magnetic cell, which is twice as large as the crystal's primitive cell and folds its bands.", "In our tests on five chlorides and bromides, the gap in r²SCAN with a U was up to 1.5 eV too narrow.", "r²SCAN+U+rVV10 can choose the wrong magnetic order, or give one to a crystal that really has none.", "With a U, an order of the d orbitals can distort a crystal far more than it really does."], "caution": "Some of these results are doubtful; see the notes after them.", "values": {"formation_energy_eV_per_atom": -0.438, "energy_above_hull_meV_per_atom": 88, "band_gap_eV": 1.14, "gap_is_direct": true, "least_direct_gap_eV": 1.14, "density_g_per_cm3": 5.11, "volume_Å3_per_atom": 41.66, "magnetic_order": "antiferromagnetic", "kind_of_order_is_decided_in_this_method": true, "net_moment_μB_per_formula_unit": 0.0, "formation_energy_with_spin_orbit_eV_per_atom": -0.396, "band_gap_with_spin_orbit_eV": 1.05, "dimensions_of_bonding": 3, "is_polar": true, "nearest_neighbours_Å": {"Fe–I": 2.54, "Pb–I": 3.12, "Tl–I": 3.37}, "neighbours": {"Tl": "8 I at 3.37 to 3.96 Å", "Pb": "6 I at 3.12 to 3.43 Å [PbI₆ octahedron, angles 75 to 116°]", "Fe1": "4 I at 2.54 to 2.59 Å [FeI₄ tetrahedron, angles 105 to 122°]", "Fe2": "4 I at 2.60 to 2.72 Å [FeI₄, with angles of 101 to 134°]", "I1, I3, I5 and I7": "1 Fe at 2.58 to 2.72 Å, 1 Pb at 3.12 to 3.43 Å and 1 Tl at 3.37 to 3.71 Å", "I2 and I6": "1 Fe at 2.56 to 2.65 Å and 1 Pb at 3.12 to 3.31 Å (Fe–I–Pb 107 to 120°)", "I4 and I8": "1 Fe at 2.54 to 2.60 Å and 2 Tl at 3.53 to 3.96 Å"}, "lowest_mixture_of_other_formulas": [{"formula": "FeI2", "space_group": "C2/m", "share_of_atoms": 0.5, "formation_energy_eV_per_atom": -0.431, "structure_is_from": "the Materials Project"}, {"formula": "PbI2", "space_group": "P6_3mc", "share_of_atoms": 0.225, "formation_energy_eV_per_atom": -0.732, "structure_is_from": "the Materials Project"}, {"formula": "Tl6PbI10", "space_group": "P-31c", "share_of_atoms": 0.142, "formation_energy_eV_per_atom": -0.669, "structure_is_from": "the Materials Project"}, {"formula": "TlI3", "space_group": "Pnma", "share_of_atoms": 0.133, "formation_energy_eV_per_atom": -0.383, "structure_is_from": "the Materials Project"}], "energy_above_that_mixture_meV_per_atom": 88}, "structure": {"cell": {"a": 7.142, "b": 7.183, "c": 10.362, "alpha": 86.39, "beta": 85.71, "gamma": 70.7}, "sites": [["Tl", "1a", 0, 0, 0], ["Pb", "1a", 0.1323, 0.8987, 0.5217], ["Fe", "1a", 0.5015, 0.3176, 0.2722], ["Fe", "1a", 0.745, 0.5569, 0.7389], ["I", "1a", 0.3449, 0.695, 0.7743], ["I", "1a", 0.3474, 0.2442, 0.4924], ["I", "1a", 0.3544, 0.6948, 0.2356], ["I", "1a", 0.4613, 0.1609, 0.0677], ["I", "1a", 0.8078, 0.166, 0.7111], ["I", "1a", 0.8094, 0.6978, 0.5031], ["I", "1a", 0.8793, 0.2253, 0.2978], ["I", "1a", 0.8795, 0.5688, 0.9632]], "relaxed_in": "r²SCAN+U+rVV10 (U = 2.5 eV on Fe)", "before_relaxation": {"source": "a calculated one from the Alexandria database", "space_group": "C2/m", "cell": {"a": 12.458, "b": 8.659, "c": 10.257, "beta": 92.91}, "sites": [["Tl", "2a", 0, 0, 0], ["Pb", "2c", 0, 0, 0.5], ["Fe", "4i", 0.3738, 0, 0.7284], ["I", "4i", 0.2609, 0, 0.5113], ["I", "4i", 0.2771, 0, 0.9401], ["I", "8j", 0.005, 0.2618, 0.7314]]}}, "notes_on_the_results": {"notes": ["The crystal's relaxation began in space group C2/m with 12 atoms in the primitive cell, and didn't keep that symmetry.", "Through its 8 I, Tl shares edges with 2 Pb and 2 Fe, and corners with 4 Tl and 4 Fe. Through its 6 I, Pb shares edges with 2 Tl, and corners with 6 Fe. Through its 4 I, each Fe shares an edge with 1 Tl, and corners with 2 Tl and 3 Pb.", "Occupations of the d shells' natural orbitals, out of 1 for each spin, with U = 2.5 eV on Fe: Fe2, majority 1.00 × 4, 0.99 and minority 0.99, 0.15, 0.08, 0.07, 0.05; Fe1, majority 1.00 × 5 and minority 0.36, 0.31, 0.26, 0.12, 0.11.", "The electrons with a U may settle in several states, and this is the lowest that a search found in this cell. The orbitals with a U have less symmetry than the starting structure, and the atoms were free to follow."]}, "run_times": {"relaxation_and_ground_state": ["The learned potential PET-OMat, first guess at the structure, which DFT may not use (12 atoms): 10 s on 4 vCPUs (AMD EPYC).", "r²SCAN+U+rVV10 single point, 3 runs (12 atoms): from 30 s (24 k-points, light settings) to 59 s (18 k-points, spin-polarised) on 4 vCPUs (Intel Xeon), summing to 2.1 min.", "r²SCAN+U+rVV10 single point, 25 runs (spin-polarised): from 16 s (24 atoms, 6 k-points, light settings) to 2.8 min (24 atoms, 12 k-points, light settings) on 16 vCPUs, summing to 37 min.", "r²SCAN+U+rVV10 search for the lowest filling of the orbitals, 2 runs (12 atoms, spin-polarised, light settings): 3.8 min (8 k-points) and 10 min (9 k-points) on 4 vCPUs (Intel Xeon).", "r²SCAN+U+rVV10 search for the lowest filling of the orbitals (24 atoms, 4 k-points, spin-polarised, light settings): 5.7 min on 16 vCPUs (Intel Xeon).", "r²SCAN+U+rVV10 relaxation, 7 runs (spin-polarised): from 60 s (12 atoms, 24 k-points, 9 steps) to 12 min (12 atoms, 45 k-points, 17 steps) on 16 vCPUs, summing to 44 min.", "r²SCAN+U+rVV10 single point with band energies, 3 runs (24 atoms, spin-polarised): from 48 s (6 k-points, bands at 10 k-points) to 3.8 min (48 k-points, bands at 46 k-points) on 16 vCPUs, summing to 6.5 min.", "r²SCAN+U+rVV10+SOC single point with band energies (24 atoms, 6 k-points, bands at 10 k-points): 6.2 min on 16 vCPUs (Intel Xeon).", "Together these used 28 vCPU-hours."]}}